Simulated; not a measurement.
{"formula": "LaBO3", "space_group": "P2_1/m", "property": "point defect", "of": {"defect": "C on O's site", "site": ["O", "2e", 0.8264, 0.25, 0.8836]}, "method": {"name": "r²SCAN supercell at one k-point, searched from several starting structures in PBEsol, corrected for its size, and set against HSE06's band edges", "program": "VASP 6.6.1, with our DFT code for the band edges and the permittivity, and pydefect 0.10.1 for the correction", "known_error": "Twenty-four acceptors' levels were 0.26 eV from measured ones on average, and mostly too deep; formation energies were 0.5 eV off for Schottky and Frenkel pairs, nearly all in halides, and a like calculation of neutral oxygen vacancies was 0.8 eV off."}, "notes": ["Only the nearest neighbours are listed, so longer bonds may be left out.", "The remaining notes are on the crystal's structure and ground state.", "A real form can lie above another if it is made at high pressure or temperature. DFT can also misrank two forms, as r²SCAN puts rutile above anatase, and hcp Co above bcc.", "The gap in r²SCAN is typically 20 to 30% too narrow, by our tests."], "caution": "Some of these results are doubtful; see the notes after them.", "values": {"stable_charges": null, "transition_levels": null, "formation_energy_with_fermi_level_at_valence_band_top_eV": null, "formation_energy_with_fermi_level_in_mid_gap_eV": null}, "structure": {"cell": {"a": 4.188, "b": 5.09, "c": 6.339, "beta": 107.87}, "sites": [["La", "2e", 0.12, 0.25, 0.2756], ["B", "2e", 0.4974, 0.25, 0.753], ["O", "2e", 0.8264, 0.25, 0.8836], ["O", "4f", 0.3421, 0.0173, 0.6721]], "relaxed_in": "r²SCAN", "starting_structure": "a measured one from the Crystallography Open Database"}, "ground_state": {"method": "r²SCAN", "program": "our DFT code", "energy_above_hull_meV_per_atom": 16, "magnetic_order": "none"}, "notes_on_the_results": {"notes": ["Charges from +4 to −2 were calculated, in a supercell of 60 atoms whose images lie 10.0 Å apart. There, at one mean-value k-point, away from Γ, VASP relaxed 23 defect structures with PBEsol, and then, with r²SCAN, the best at each charge that the defect held. A relaxation stops, often at its first step in the second functional, once it is predicted to gain under 4 meV more in the first or 8 meV in the second, and that gain is counted. One that runs out of steps may have up to 50 meV left. The size correction (after Kumagai and Oba) uses a static permittivity of 11.9 to 17.5 by axis. Of two sites it is on the one that is lowest at a charge of −2, by 0.32 eV in PBEsol. Its other charges were started only there, and on another site its levels may differ.", "The band edges are HSE06's, by our DFT code, 6.3 eV apart. Aligned by the mean electrostatic potential, HSE06's valence-band top lies 0.76 eV below r²SCAN's, and its conduction-band bottom 0.71 eV above r²SCAN's, whose gap is 4.78 eV with the supercell's settings. Unless it is said below, a deep level stays put while those edges move, so its depth changes by that edge's shift.", "The defect's levels aren't settled, since at a charge of +4 the whole cell rearranged. Started from the same rearrangement, the perfect supercell gains nothing that matters in PBEsol, so the rearrangement is the defect's own, and reaches too far for this cell.", "The study goes on without counting those runs of the defect, so none of the numbers below is settled. That leaves no calculated state at a charge of +4, though one there may be stable. It may lie far lower, so any formation energy below may be far too high, and any charge beyond those that were calculated is a guess. As the Fermi level rises through the gap, the defect's charge goes from +3 to +2, then −1, then −2. (+3/+2) lies 1.99 eV above the valence-band top and 4.26 eV below the conduction-band bottom. (+2/−1) lies 2.90 eV above the valence-band top and 3.35 eV below the conduction-band bottom. It takes more than one electron at once (negative U), and there the charge +1 lies 0.88 eV higher and 0 lies 0.62 eV higher. (−1/−2) lies 3.82 eV above the valence-band top and 2.43 eV below the conduction-band bottom.", "At a charge of −2, it has 1 B at 1.48 Å, where O had 1 B at 1.37 Å. At a charge of −1, with one unpaired electron and 61% of the atoms' spin on one C, it has 1 B at 1.49 Å, where O had 1 B at 1.37 Å. At a charge of +2, it has 2 O at 1.46 Å and 1 B at 1.53 Å, where O had 1 B at 1.37 Å, and lies 1.9 Å off the site. At a charge of +3, with one unpaired electron and 52% of the atoms' spin on one C, it has 2 O at 1.39 Å and 1 B at 1.59 Å, where O had 1 B at 1.37 Å, and lies 1.9 Å off the site, and 2 O atoms have moved 0.7 Å towards the defect's site.", "Formation energy, not settled: 3.77 eV with the Fermi level in mid-gap (−3.79 eV at the valence-band top and −1.79 eV at the conduction-band bottom), under the conditions of growth that favour the defect most, with chemical potentials, counted from the elements at 0 K, of 0.00 eV for C and −4.66 eV for O, in equilibrium with elemental C, solid La₂₆O₂₇(BO₃)₈ from the Materials Project and solid LaB₆ from the Materials Project. Where the energy is below zero, the defect would form until it had moved the Fermi level.", "At a charge of −2 the defect can capture a hole from the valence-band top, which frees 3.82 eV. Its luminescence isn't settled, since its levels aren't, so these numbers are only for information. The atoms then move, by 2.9 amu^½ Å in mass-weighted distance, and give 1.04 eV to phonons, so the emission peaks at 2.78 eV. Of that relaxation, 0.44 eV is the correction for the cell's size, mostly for the ions' polarisation beyond it. The motion and its forces are only those within the cell. By the forces that set off that motion, the phonons' mean energy is 66 meV, and so the Huang–Rhys factor is 16. That makes the band 0.62 eV wide at half its height in the cold, and 0.67 eV at 300 K. The two states' parabolas cross 1.9 eV up, which is the classical barrier to capture without light. Any error in HSE06's gap passes into these energies.", "At a charge of +4 at least one starting structure didn't settle, or rearranged the whole cell, and is left out. Much of the conduction-band bottom lies on La, whose 4f levels r²SCAN misplaces, so the defect's levels are less sure than usual.", "These further numbers aren't settled. A state at a charge of +4 isn't counted, since the whole cell rearranged. If it is counted, then by r²SCAN's own states, at +4, +3, +2, +1, 0, −1 and −2, (+4/+3) lies 1.96 eV above the valence-band top.", "The remaining notes are on the crystal's structure and ground state.", "The crystal lies 16 meV per atom above another structure of this formula, a measured one (COD 2208746) in space group Pnma."]}, "run_times": {"this_property": ["Our DFT code, r²SCAN single point (10 atoms, 72 k-points): 7 s on 4 vCPUs (AMD EPYC).", "Our DFT code, HSE06 single point with band energies (10 atoms, 40 k-points, bands at 3 k-points): 35 s on 16 vCPUs (AMD EPYC).", "Our DFT code, r²SCAN single point with band energies (10 atoms, 144 k-points, bands at 4 k-points): 9 s on 4 vCPUs (AMD EPYC).", "Our DFT code, r²SCAN DFPT Γ-point phonons, permittivity and Born charges with their ground state (10 atoms, 72 k-points, further k-points of its own for the field's response): 13 s on 16 vCPUs (AMD EPYC).", "pydefect, finite-size charge corrections, 31 runs: 2 to 3 s each on 4 vCPUs, summing to 69 s.", "Its runs, timed or not, include those on the perfect crystal, and any on an element, but not those behind its hull of competing phases."]}}